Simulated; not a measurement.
{"formula": "LaYS2", "space_group": "R-3m", "property": "Bader charges", "method": {"name": "r²SCAN, with Bader's analysis of the density", "program": "our DFT code", "known_error": "In our tests on over 100 crystals, our DFT code's and VASP's mean charges of an element differed by 0.01 e in the median, and by about 0.3 e at most, in perchlorates, where our DFT code's match a calculation with all the electrons."}, "notes": ["A Bader charge is not an oxidation state: in a salt it's usually smaller, and in an alloy it also counts how the atoms share the space.", "Our own script averages the atoms' charges, and gives any maximum of the density on a bond between two like atoms of a non-metal or metalloid to those atoms.", "Electrons between the atoms, as in an electride, count as an atom's unless the density has a maximum there."], "values": {"mean_charges_e": {"La": 1.47, "Y": 1.81, "S": -1.64}, "mean_basin_volumes_Å3": {"La": 22.9, "Y": 15.2, "S": 27.4}}, "structure": {"cell": {"a": 3.994, "c": 20.166}, "sites": [["La", "3a", 0, 0, 0], ["Y", "3b", 0, 0, 0.5], ["S", "6c", 0, 0, 0.2428]], "relaxed_in": "r²SCAN", "starting_structure": "a calculated one from the Alexandria database"}, "ground_state": {"method": "r²SCAN", "program": "our DFT code", "energy_above_hull_meV_per_atom": 0, "magnetic_order": "none"}, "run_times": {"this_property": ["Our DFT code, r²SCAN single point with Bader charges (4 atoms, 2,704 k-points): 19 s on 4 vCPUs (AMD EPYC)."]}}